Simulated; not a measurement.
{"formula": "Li2MoO4", "space_group": "R-3", "property": "sound speeds, the Debye temperature, and rough estimates of the thermal conductivity", "method": {"name": "Christoffel's equation for sound, starting from the crystal as relaxed in revPBE+D3", "program": "dft", "run_in": "revPBE+D3", "by_quantity": ["Debye temperature, longitudinal speed of sound, transverse speed of sound: revPBE+D3, from the elastic constants"], "in_general": "The elastic constants, from strained cells in the ground state's own method, give the speeds and the Debye temperature. Cahill's model gives the conductivity of a glass, and Slack's formula a rough one for the crystal, with no scattering calculated and the anharmonicity guessed from Poisson's ratio. In our test on 51 measured crystals, with r²SCAN's elastic constants, Slack's was typically off by a factor of 2.6, either way. The ground state's own program gives the stresses. Our own scripts fit the elastic constants to them, and apply the published formulas."}, "caution": "Some of these results are doubtful; see the notes after them.", "structure": {"cell": {"a": 14.323, "c": 9.569}, "sites": [["Li", "18f", 0.0197, 0.2124, 0.4146], ["Li", "18f", 0.0238, 0.2143, 0.0847], ["Mo", "18f", 0.0194, 0.2144, 0.7494], ["O", "18f", 0.0017, 0.3285, 0.7488], ["O", "18f", 0.0882, 0.2136, 0.595], ["O", "18f", 0.089, 0.2136, 0.9033], ["O", "18f", 0.0981, 0.2092, 0.2504]], "relaxed_in": "revPBE+D3", "starting_structure": "a measured one from the Crystallography Open Database"}, "values": {"longitudinal_sound_speed_of_a_polycrystal_in_km/s": 4.73, "shear_sound_speed_of_a_polycrystal_in_km/s": 2.32, "Debye_mean_of_the_sound_speeds_in_km/s": 2.57, "highest_sound_speed_in_any_direction_in_km/s": 5.44, "lowest_sound_speed_in_any_direction_in_km/s": 2.03, "acoustic_impedance_of_a_polycrystal_in_MRayl": 14.4, "Debye_temperature_from_the_elastic_constants_in_K": 322, "least_lattice_thermal_conductivity_at_300_K_by_Cahill's_model_in_W/(m_K)": 0.84, "lattice_thermal_conductivity_at_300_K_by_Slack's_formula_in_W/(m_K)": 0.4}, "notes_on_the_results": {"notes": ["Sound, from the elastic constants by the DFT code's revPBE+D3: in a polycrystal 4.73 km/s lengthwise and 2.32 in shear, from a bulk modulus of 46.3 GPa, a shear modulus of 16.5 GPa and a density of 3.06 g/cm³. Its acoustic impedance is 14.4 MRayl.", "The three waves' speeds in km/s are 4.68, 2.27 and 2.04 along a; 5.44, 2.26 and 2.26 along c. Over all directions they range from 2.03 to 5.44.", "Debye temperature: 322 K, from a mean speed of 2.57 km/s, which is over the single crystal's directions and weights the slowest waves most.", "Cahill's model gives 0.84 W/(m K) at 300 K for the conductivity that its lattice would have as a glass, which is roughly the least that it could have.", "Slack's formula gives 0.39 W/(m K) at 300 K, for 42 atoms in the primitive cell and a Grüneisen parameter of 2.06, which is only guessed from Poisson's ratio, 0.34. No scattering of phonons was calculated. That is under the value for a glass, so one of the two estimates has failed here."]}, "run_times": {"this_calculation": ["revPBE+D3 relaxation in a fixed cell for the elastic constants, 5 runs (42 atoms, 32 k-points): from 10 s (2 steps) to 41 s (5 steps) on 16 vCPUs, summing to 2.6 min."]}}